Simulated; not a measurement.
{"fragment": "CO2", "formula": "CO2", "covered_by": "O*, 16 in the cell, or 12.9 a nm²", "face": "tetragonal WSi₂(112)", "about": "Part of a network of reactions for the thermal atomic layer deposition of WSi2 on itself. The slab was cut from the crystal at rev-vdW-DF2's lattice (a = 3.226, c = 7.858 Å), and is 8.4 Å thick, with its lowest 57% of atoms held and Si outermost. In rev-vdW-DF2 it had the lowest surface energy of 19 endings of 9 low-index faces that aren't polar, each in its smallest cell, at chemical potentials midway between those of the film's equilibria with its two neighbouring solids. In rev-vdW-DF2's tests of this slab with Cl, CO and an adatom, a finer k-mesh than the energies' moved an energy of adsorption by up to 0.005 eV (0.3%), a wider cell (where the site was the same) by 0.04 eV (2.4%), and more held layers by 0.09 eV (5.5%), where the percentages are of those energies' mean size. Its outer atoms shift off their symmetric places, in patterns that lie within 0.02 eV a cell of one another. The film is taken to be this form of the crystal, though it may grow in another, or be amorphous.", "method": "Plane-wave PAW DFT in our DFT code. rev-vdW-DF2 made the structures and vibrations, from starts that learned potentials proposed, and r²SCAN+rVV10, optB88-vdW and RPBE are single points on those structures. optB88-vdW is close kin to rev-vdW-DF2, so their agreement shows little. RPBE has no dispersion, so it binds large fragments too weakly, to the slab and to each other. A star marks what is adsorbed. Energies are electronic, with no zero-point energy unless they say so. PET-MAD ran with D3 dispersion. The slab is W24Si60, with its lowest 48 atoms held, in a cell of 1.24 nm² by 22.5 Å, with a dipole correction. Its k-mesh is 2×2 shifted for structures and 3×3 for energies, which are extrapolated from a Gaussian smearing of 0.2 eV. Each energy had a search for lower electronic states. rev-vdW-DF2's also tested for a magnet, and the other methods have spin only where it found one. In a bond or a structure the slab's atoms are marked (s) and the layer's (l), and z is from the slab's highest atom under the layer alone. Atoms count as bonded within 1.22 times the sum of their covalent radii plus 0.1 Å, and hollows of different stacking aren't told apart. Wavenumbers are with the slab held still, so by the reduced mass the stretch of a bond to one of its atoms is too low, by up to about half where that atom is much the lighter. The layer is held still too, so the stretch of a heavy atom's bond to one of its light atoms can be several times too low. The layer's copies are spectators, and whatever the equation names is added to them. Every structure has that same count, which stay whole on the slab but are arranged anew, and its energy is taken against the layer alone, as its own search arranged it, which needn't be the lowest way. What is added can squeeze the spectators into the rest of a small cell, which can cost more than on a wide face at this coverage. Only a metal atom that is added, bare or in a complex, may bond to spectators, and not if one of its ligands is their like. Any other bond to one counts as another species, and so as another step. Whether such a layer would form, or last at a process's temperature, isn't tested here.", "the_layer_alone_in_rev-vdW-DF2": {"copies_by_their_bonds": {"O to 2 Si": 12, "O to 2 Si and 1 W": 3, "O to 1 Si and 1 W": 1}, "copies_under_a_slab_atom": 3, "it_rebuilds_the_face": "It moves atoms of the slab by up to about 1.7 Å."}, "known_errors": ["Against 9 binding energies of H, O and small molecules on Ru, Rh and Ir, derived from measurements, the mean absolute error was 0.33 eV (29% of the mean size) in rev-vdW-DF2, 0.49 (43%) in r²SCAN+rVV10, 0.33 (29%) in optB88-vdW and 0.29 (25%) in RPBE. In rev-vdW-DF2, all of them were too strong. RPBE's error is mostly that of NH₃ and two alkanes, which it binds too weakly or not at all. In rev-vdW-DF2, 7 differences between them of over 0.2 eV (0.61 on average) were 25% off, and 100% had the right sign. So rev-vdW-DF2 missed our pass mark (0.2 eV and 25%, with differences under 50% off and 85% right in sign). Trends between faces are barely tested. No measured case had a halogen, a precursor or a large ligand, or was on Mo or a compound.", "That check is of clean faces. Among spectators only two values were checked, water's binding among O on Ru and CO's barrier to burning among O on Rh (with 0.44 of a layer, against the measured 0.5), and the mean absolute error was 0.18 eV (20% of the mean size) in rev-vdW-DF2, 0.33 (37%) in r²SCAN+rVV10, 0.18 (21%) in optB88-vdW and 0.27 (30%) in RPBE. These are too few for a pass.", "A lower arrangement may exist. A fragment that is no step's reactant has seldom had such a start.", "Of 161 random states and tops on covered faces, a search twice as long from another seed found one lower by over 0.1 eV for 29 (18%), by 1.12 eV at most, and only a higher one for 25. It found one for 1 of the 2 that had none.", "In 14 random cases with no spin in the narrower cells, VASP's r²SCAN+rVV10 gave the saddles' heights over their two ends within 0.008 eV of this program's on average (1.0% of their mean size), and 0.04 eV at worst."], "search": "The learned potential PET-MAD relaxed 124 starts, and then 64 changes to the lowest. Some were set aside, as one of the slab's atoms left its site (9 starts); it broke up (8 starts); it bonded to a spectator (2 starts); a spectator rose out of contact with the slab (1 start). Another learned potential relaxed the lowest again. DFT relaxed 4 of the proposed structures. The given state is from one that was taken from the path of a step.", "reaction": "CO2(g) → CO2*", "its_energy_eV": {"covered": {"rev-vdW-DF2": -0.78, "r²SCAN+rVV10": -1.21, "optB88-vdW": -0.92, "RPBE": 0.12, "range": "1.33 eV, 176% of their mean size (0.43 eV without RPBE)", "signs": "differ, but only by RPBE's"}, "clean": {"rev-vdW-DF2": -0.99, "r²SCAN+rVV10": -1.12, "optB88-vdW": -0.96, "RPBE": -0.25}}, "rise_from_the_clean_face_eV": {"rev-vdW-DF2": 0.21, "r²SCAN+rVV10": -0.09, "optB88-vdW": 0.04, "RPBE": 0.36, "range": "0.45 eV, 257% of their mean size (0.30 eV without RPBE)", "signs": "differ"}, "in_rev-vdW-DF2": {"bonded": "O to 1 Si (×2); C to 1 W", "bonded_on_the_clean_face": "O to 1 Si (×2); C to 1 Si and 1 W", "bonds_to_the_slab_Å": {"O1–Si(s)": [1.71], "C2–W(s)": [2.18], "O3–Si(s)": [1.77]}, "own_bonds_Å": {"O1–C2": 1.31, "C2–O3": 1.33}, "bader_charge_e": -1.61, "bader_charges_e": {"O1": -1.35, "C2": 1.03, "O3": -1.28}, "work_function_eV": {"the_layer_alone": 5.9, "with_it": 6.12}, "to_the_nearest_spectators_Å": ["O1–O(l) 2.55", "C2–O(l) 2.56", "O1–O(l) 2.59"], "structure_Å": "O1 0.00 0.00 0.53; C2 1.13 0.34 -0.04; O3 2.19 -0.07 0.66; Si(s) -1.10 -1.28 0.27; W(s) 1.17 1.53 -1.86; Si(s) 3.72 0.05 -0.23; O(l) -0.13 -2.53 0.85; O(l) 3.24 1.62 -0.73; O(l) -2.33 -0.81 1.32"}, "notes_on_the_results": {"doubts": ["CO2*, with the layer, moves an atom of the slab by about 2.15 Å, so it doesn't simply lie on the face as that was cut."]}, "run_times": ["a search for a fragment's layers with the learned potential PET-MAD (113 atoms): 4,256 s on 16 vCPUs (AMD EPYC).", "anneals by molecular dynamics, and relaxations with a learned potential, and not DFT (100 atoms): 118 s on one shared H100.", "relaxations with a learned potential, and not DFT, 2 runs (100 to 103 atoms): 1 to 2 s each on one shared H100.", "rev-vdW-DF2 relaxation of a slab in our DFT code, 7 runs (100 to 103 atoms): 63 to 172 s each on 16 vCPUs (AMD EPYC, Intel Xeon).", "rev-vdW-DF2 single point on a slab in our DFT code, with a search for lower electronic states, 4 runs (100 to 103 atoms): 41 to 299 s each on 16 vCPUs (AMD EPYC, Intel Xeon).", "a search for a fragment's poses with the learned potential PET-MAD (87 atoms): 728 s on 16 vCPUs (AMD EPYC).", "a search for a fragment's poses among spectators with the learned potential PET-MAD (103 atoms): 1,013 s on 16 vCPUs (Intel Xeon).", "r²SCAN+rVV10 single point on a slab in our DFT code, with a search for lower electronic states, 2 runs (100 to 103 atoms): 189 to 231 s each on 16 vCPUs (Intel Xeon).", "optB88-vdW single point on a slab in our DFT code, with a search for lower electronic states, 2 runs (100 to 103 atoms): 82 to 90 s each on 16 vCPUs (Intel Xeon).", "RPBE single point on a slab in our DFT code, with a search for lower electronic states, 2 runs (100 to 103 atoms): 38 to 84 s each on 16 vCPUs (AMD EPYC, Intel Xeon).", "rev-vdW-DF2 force constants of an adsorbate by finite differences in our DFT code (103 atoms): 440 s on 16 vCPUs (Intel Xeon)."]}